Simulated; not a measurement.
{"formula": "Cs2Cu2PdBr6", "space_group": "C2/m", "property": "electric field gradients and quadrupole couplings", "method": {"name": "r²SCAN+rVV10", "program": "dft", "known_error": "In our tests on 74 crystals, 83 quadrupole couplings of various elements lay typically 10% from the measured ones, and within 25% four times in five, though small ones can be far off."}, "notes": ["The gradients are for atoms at rest. Vzz is the tensor's principal value of largest size. A coupling is the size of eQVzz/h, for the isotope's tabulated quadrupole moment Q (Stone, IAEA, INDC(NDS)-0833, 2021). A site's number counts its element's sites in the structure's order.", "The remaining notes are on the crystal's structure and ground state.", "r²SCAN binds monovalent Cu in halides too weakly against divalent Cu and the metal, by 0.3 to 0.5 eV for each Cu atom in our tests against measurement. So it makes the real CuCl, CuBr and CuI unstable, and halides with less Cu too stable.", "r²SCAN+rVV10 puts Cu's and Ag's filled d levels too high, so such a compound's gap is typically 1 to 2 eV too narrow, and can close."], "structure": {"cell": {"a": 14.547, "b": 7.297, "c": 6.234, "beta": 97.07}, "sites": [["Cs", "4i", 0.1967, 0, 0.7305], ["Cu", "4i", 0.4818, 0, 0.2721], ["Pd", "2a", 0, 0, 0], ["Br", "4i", 0.3214, 0, 0.2629], ["Br", "8j", 0.0747, 0.236, 0.2465]], "relaxed_in": "r²SCAN+rVV10", "starting_structure": "a calculated one from the Alexandria database"}, "values": {"sites": {"Cs": {"Vzz_1e21_V_per_m2": 4.07, "asymmetry": 0.16, "isotope": "133Cs", "quadrupole_coupling_size_MHz": 0.337, "highest_NQR_line_MHz": 0.072}, "Cu": {"Vzz_1e21_V_per_m2": 8.96, "asymmetry": 0.18, "Vzz_axis": "at 78° to its shortest bond (to Br)", "isotope": "63Cu", "quadrupole_coupling_size_MHz": 47.7, "highest_NQR_line_MHz": 24.0}, "Pd": {"Vzz_1e21_V_per_m2": null}, "Br1": {"Vzz_1e21_V_per_m2": 18.1, "asymmetry": 0.09, "isotope": "79Br", "quadrupole_coupling_size_MHz": 135, "highest_NQR_line_MHz": 67.6}, "Br2": {"Vzz_1e21_V_per_m2": 32.3, "asymmetry": 0.69, "isotope": "79Br", "quadrupole_coupling_size_MHz": 241, "highest_NQR_line_MHz": 130}}}, "ground_state": {"method": "r²SCAN+rVV10", "program": "dft", "energy_above_hull_meV_per_atom": 17, "magnetic_order": "none"}, "notes_on_the_results": {"notes": ["In 10²¹ V/m², Vzz comes out as −12.1 (asymmetry 0.02) at Pd. That isn't given as a value, since it's what is left of large parts that cancel, on which our codes have disagreed.", "By Löwdin's projections, Cu's d orbitals hold 9.82 electrons, and dxy + dx²−y² − (dxz + dyz)/2 − dz² is −0.02, with z along the axis of Vzz. These counts move charge from anions to cations, so they compare only between sites with like neighbours, and to about 0.03 electron. A positive imbalance makes Vzz more positive, but uneven p orbitals, which aren't counted, often outweigh it."]}, "run_times": {"this_property": ["r²SCAN+rVV10 single point with electric field gradients (11 atoms, 120 k-points): 18 s on 16 vCPUs (Intel Xeon).", "r²SCAN+rVV10 single point (11 atoms, 120 k-points): 12 s on 16 vCPUs (Intel Xeon).", "Together these used 8.0 vCPU-minutes."]}}